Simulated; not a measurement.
{"formula": "FeVO3", "space_group": "P2_1/c", "property": "band gap", "method": {"name": "HSE06, without phonons or spin–orbit coupling", "program": "dft", "known_error": "In our tests on 44 magnetic insulators of 3d metals, HSE06 missed the measured gap, mostly an edge of absorption, by 0.7 eV on average, and was usually too wide."}, "notes": ["Whether the gap is direct is judged in the zone of the magnetic cell, which is twice as large as the crystal's primitive cell and folds its bands.", "HSE06 can hold up moments and open a false gap in a compound that is really a metal, as many with one d electron or a mixed valence are.", "The remaining notes are on the crystal's structure and ground state.", "r²SCAN+U can choose the wrong magnetic order, or give one to a crystal that really has none."], "caution": "The crystal's structure or ground state is in some doubt; see the notes after the results.", "structure": {"cell": {"a": 6.057, "b": 5.113, "c": 6.966, "beta": 98.2}, "sites": [["Fe", "4e", 0.201, 0.2258, 0.2371], ["V", "4e", 0.3817, 0.7509, 0.4094], ["O", "4e", 0.1164, 0.6412, 0.8346], ["O", "4e", 0.2973, 0.0953, 0.9929], ["O", "4e", 0.438, 0.5682, 0.1626]], "relaxed_in": "r²SCAN+U (U = 2.5 eV on Fe and 1 eV on V)", "starting_structure": "a calculated one from the Open Quantum Materials Database"}, "values": {"band_gap_eV": 1.96, "gap_type": "indirect", "least_direct_gap_eV": 2.02, "sizes_of_the_largest_moments_within_atomic_spheres_μB": {"Fe": 3.37, "V": 0.76}}, "ground_state": {"method": "r²SCAN+U", "program": "dft", "energy_above_hull_meV_per_atom": 34, "band_gap_eV": 1.26, "magnetic_order": "antiferromagnetic"}, "notes_on_the_results": {"notes": ["The remaining notes are on the crystal's structure and ground state.", "The crystal lies 34 meV per atom above another structure of this formula, one built by analogy with a form of FeCrO₃, in space group R-3."]}, "run_times": {"this_property": ["HSE06 single point with band energies (40 atoms, 18 k-points, bands at 8 k-points, spin-polarised): 97 s on 32 vCPUs (AMD EPYC)."]}}